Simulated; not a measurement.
{"formula": "Cs2SeS4", "space_group": "C2/m", "property": "orbital make-up of the electronic states", "method": {"name": "r²SCAN+rVV10, with Löwdin's projections of the states", "program": "our DFT code", "known_error": "In our tests on 61 crystals, our DFT code and VASP agreed within 0.05 eV on a centre and 1 point on a share nine times in ten, but another choice of orbitals often changes a share by 10 to 60% of itself, and typically moves a centre by 0.1 eV, or by 0.3 for an early metal's d and 0.7 for a metal's p."}, "notes": ["Our DFT code projects the states on free atoms' orbitals, made orthogonal by Löwdin's method, and our own script averages over energy, so counts and shares are approximate.", "A shell's centre is the mean energy of the middle 80% of its filled states, over all its element's atoms, and its marks are the means around their 10% and 90% points. Its count includes its share of the bonds, so a formally empty shell has one too.", "Energies are from the valence-band top, and states are counted down to −17 eV. A shell may have gaps between its marks, so its centre is a mean and needn't be a level. Weight in a distant band can pull a mark far out, and the centre too.", "The shares of the highest filled and the lowest empty state are means over any states that are degenerate with them. Those within 0.3 eV can differ, since a flatter band nearby can outweigh that state.", "The rest of the states lies in shells that aren't named, such as most elements' outer s, or in no orbital, as between the atoms. Most metals' empty p shells aren't projected on, so their neighbours' counts and shares take in part of that weight.", "The empty d shell of Cs isn't projected on, so the other atoms' shares take in part of that weight.", "These states are calculated without spin–orbit coupling, which would split Cs 5p and Se 4p.", "The remaining notes are on the crystal's structure and ground state.", "The gap in r²SCAN+rVV10 is typically 20 to 30% too narrow, by our tests."], "values": {"filled_shells": {"Cs 5p": {"electrons_per_atom": 6.0, "centre_eV": -8.41, "lower_mark_eV": -8.7, "upper_mark_eV": -8.0}, "Se 4p": {"electrons_per_atom": 4.0, "centre_eV": -3.22, "lower_mark_eV": -7.6, "upper_mark_eV": -1.4}, "S 3p": {"electrons_per_atom": 4.5, "centre_eV": -3.05, "lower_mark_eV": -7.4, "upper_mark_eV": -0.4}}, "shares_within_0.3_eV_of_the_valence_band_top_percent": {"S 3p": 90, "Se 4p": 2, "the rest": 8}, "shares_within_0.3_eV_of_the_conduction_band_bottom_percent": {"S 3p": 50, "Se 4p": 28, "the rest": 22}, "shares_of_the_highest_filled_state_percent": {"S 3p": 90, "Se 4p": 2, "the rest": 8}, "shares_of_the_lowest_empty_state_percent": {"S 3p": 54, "Se 4p": 25, "the rest": 21}}, "structure": {"cell": {"a": 11.49, "b": 8.223, "c": 4.914, "beta": 114.33}, "sites": [["Cs", "4i", 0.3166, 0, 0.6583], ["Se", "2a", 0, 0, 0], ["S", "8j", 0.0643, 0.2213, 0.7198]], "relaxed_in": "r²SCAN+rVV10", "starting_structure": "a calculated one, made by putting other elements into a structure from the Materials Project or the Crystallography Open Database and relaxing it with the learned potential PET-OMat"}, "ground_state": {"method": "r²SCAN+rVV10", "program": "our DFT code", "energy_above_hull_meV_per_atom": 28, "magnetic_order": "none"}, "repeats": [{"of": "the analysis of the shells", "report": ["Our own script projected VASP's r²SCAN+rVV10 states of our DFT code's structure on free atoms' orbitals, made orthogonal by Löwdin's method, so counts and shares are approximate.", "Filled states per atom, of the shells that this analysis covers, with their centre, and in brackets their mean energies around the 10% and the 90% mark: Cs 5p, 6.0 electrons at −8.40 eV (−8.66 to −7.97); Se 4p, 4.0 electrons at −3.22 eV (−7.57 to −1.41); S 3p, 4.5 electrons at −3.04 eV (−7.43 to −0.39).", "Energies are from the valence-band top, and states are counted down to −17 eV. A shell may have gaps between its marks, and a little weight in a distant band can pull either one far out.", "The highest energy at which Cs 5p holds most of the states is −8.05 eV, and the next band begins 2.10 eV above that."]}, {"of": "the analysis of the band edges", "report": ["Our own script projected VASP's r²SCAN+rVV10 states of our DFT code's structure on free atoms' orbitals, made orthogonal by Löwdin's method, so counts and shares are approximate.", "States within 0.3 eV of the valence-band top: 90% S 3p, 2% Se 4p and 8% in other orbitals. The highest filled state itself is 90% S 3p, 2% Se 4p and 8% in other orbitals.", "States within 0.3 eV of the conduction-band bottom: 50% S 3p, 28% Se 4p and 22% in other orbitals. The lowest empty state itself is 54% S 3p, 25% Se 4p and 21% in other orbitals.", "The analysis covers only Se 4p and S 3p, so any other shell, such as the s of Cs, counts among the other orbitals, however large its part."]}], "notes_on_the_results": {"notes": ["The highest energy at which Cs 5p holds most of the states is −8.06 eV, and the next band begins 2.10 eV above that."]}, "run_times": {"this_property": ["Our DFT code, r²SCAN+rVV10 single point with density of states (7 atoms, 96 k-points, 1,053-point k-mesh for the density of states): 28 s on 16 vCPUs (Intel Xeon)."]}}